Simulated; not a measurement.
{"formula": "VO2F", "space_group": "P3_1", "property": "relaxed structure and formation energy", "method": {"name": "r²SCAN", "program": "dft", "known_error": "On oxides and halides in our tests, it missed measured formation enthalpies by 0.07 eV per atom and volumes by 1% on average. Its competing phases and elements may have used any of our builds. Put on one zero, their energies agreed within 0.13 meV per atom in nine of ten, but about one magnetic run in fifty ended in another state."}, "notes": ["The hull is built from a list of measured and predicted phases of these elements, in the same method. Most of those were relaxed by a learned potential and then loosely by DFT, which in a few left the potential's cell as it was.", "In our tests the cohesive energies of 22 transition metals missed by 0.4 eV per atom on average, and a compound carries its elements' errors in proportion.", "A label such as V1 counts that element's sites, in the structure's order.", "The formation energy is relative to bcc V, O₂ molecules and F₂ molecules.", "The relaxed crystal is itself among the listed phases, one from the Materials Project.", "In our tests on thirteen oxides of pentavalent V, the gap in r²SCAN was from 13% narrower than the measured one to 30% wider, and more often wider."], "structure": {"cell": {"a": 5.155, "c": 12.752}, "sites": [["V", "3a", 0.0075, 0.3829, 0], ["V", "3a", 0.0279, 0.2927, 0.5003], ["O", "3a", 0.0132, 0.7699, 0.2556], ["O", "3a", 0.0939, 0.0879, 0.0899], ["O", "3a", 0.2334, 0.654, 0.0848], ["O", "3a", 0.4457, 0.3372, 0.2544], ["F", "3a", 0.0939, 0.6848, 0.585], ["F", "3a", 0.5584, 0.3276, 0.7543]], "relaxed_in": "r²SCAN", "before_relaxation": {"source": "a calculated one from the Materials Project", "space_group": "P3_1", "cell": {"a": 5.119, "c": 12.778}, "sites": [["V", "3a", 0.0099, 0.3809, 0], ["V", "3a", 0.0285, 0.2948, 0.5], ["O", "3a", 0.01, 0.7618, 0.2558], ["O", "3a", 0.0865, 0.0829, 0.0886], ["O", "3a", 0.2439, 0.656, 0.0852], ["O", "3a", 0.4368, 0.3371, 0.2538], ["F", "3a", 0.0838, 0.6794, 0.5846], ["F", "3a", 0.5688, 0.3278, 0.7547]]}}, "values": {"formation_energy_eV_per_atom": -2.626, "energy_above_hull_meV_per_atom": 16, "cohesive_energy_eV_per_atom": 5.43, "band_gap_eV": 2.39, "gap_is_direct": true, "least_direct_gap_eV": 2.39, "density_g_per_cm3": 3.46, "volume_Å3_per_atom": 12.23, "magnetic_order": "none", "dimensions_of_bonding": 3, "is_polar": true, "nearest_neighbours_Å": {"V–O": 1.62, "V–F": 1.85}, "neighbours": {"V1": "4 O (2 at 1.64 to 1.69 and 2 at 2.05 to 2.12 Å) and 2 F at 1.85 and 1.87 Å [VO₄F₂ octahedron, uneven bonds, angles 79 to 104°]", "V2": "4 O (2 at 1.62 to 1.64 and 2 at 1.88 to 1.97 Å, the nearest two 104° apart) and 2 F at 2.10 and 2.16 Å [VO₄F₂ octahedron, uneven bonds, angles 74 to 104°]", "O1, O2 and O4": "2 V (1 at 1.62 to 1.64 and 1 at 1.97 to 2.12 Å) (153 to 174° apart)", "O3": "2 V at 1.69 and 1.88 Å (143° apart)", "F1": "2 V at 1.85 and 2.16 Å (141° apart)", "F2": "2 V at 1.87 and 2.10 Å (167° apart)"}, "shortest_distances_of_other_pairs_Å": {"V–V": 3.39}, "lowest_mixture_of_other_formulas": [{"formula": "V2O3F4", "space_group": "C2/c", "share_of_atoms": 0.562, "formation_energy_eV_per_atom": -2.771, "structure_is_from": "our own calculations"}, {"formula": "V2O5", "space_group": "P4/n", "share_of_atoms": 0.438, "formation_energy_eV_per_atom": -2.478, "structure_is_from": "our own calculations"}], "energy_above_that_mixture_meV_per_atom": 16}, "notes_on_the_results": {"notes": ["DFT reaches this structure both by itself and after a learned potential has taken the relaxation's first steps. No distortion of lower symmetry was looked for, except any that an order of spins or orbitals brings, so the crystal may be unstable against one.", "Through its 4 O and 2 F, each V shares corners with 6 V (V–O/F–V 141 to 174°).", "Another structure of this formula, one from the Materials Project in space group Cc, lies 12 meV per atom below the crystal. That structure has a formation energy of −2.639 eV per atom and 12.1 Å³ per atom, and is listed with 8 atoms in its primitive cell. On its own mesh of k-points, that structure's gap is 1.8 eV in r²SCAN.", "The V₂O₅ in the mixture lies 12 meV per atom below a measured form, which is in space group Pmmn (COD 2020756).", "No moments survive from a start with parallel spins.", "The band gap is direct, at a point near k = (0, 0, 0.17). The conduction bands are as low at a point near k = (0.28, 0.01, 0.36), to within 0.01 eV. Here k is in the reciprocal axes of the conventional cell."]}, "run_times": {"relaxation_and_ground_state": ["The learned potential PET-OMat, first guess at the structure, which DFT may not use (24 atoms): 8 s on 4 vCPUs (Intel Xeon).", "r²SCAN single point, 2 runs (24 atoms, spin-polarised): 28 s (36 k-points) and 31 s (50 k-points) on 4 vCPUs (Intel Xeon).", "r²SCAN single point (24 atoms, 147 k-points): 10 s on 16 vCPUs (Intel Xeon).", "r²SCAN relaxation, 2 runs (24 atoms): 11 s (32 k-points, 6 steps) and 12 s (36 k-points, 9 steps) on 16 vCPUs (Intel Xeon).", "r²SCAN single point with band energies, 2 runs (24 atoms, 50 k-points): 12 s (bands at 48 k-points) and 15 s (bands at 65 k-points) on 16 vCPUs (Intel Xeon).", "r²SCAN single point with band energies (24 atoms, 50 k-points, bands at 7 k-points): 19 s on 4 vCPUs (Intel Xeon).", "Together these used 22 vCPU-minutes."]}}